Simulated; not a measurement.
{"material": "amorphous Ni₈₂P₁₈", "nominal_atomic_percent": {"Ni": 82.0, "P": 18.0}, "how_its_cells_were_made": "The learned potential PET-MAD-S 1.6 cooled 6 melts of about 100 atoms (starting temperature 1400 to 1800 K) at 16 to 19 K/ps, with its pressure corrected to DFT's, to 45% of their starting temperature, and then to 300 K in a few ps. VASP, in r²SCAN at one k-point, with collinear spin from a ferromagnetic start, then relaxed each glass's atoms and volume at 0 K. So fast a quench leaves more disorder than a real glass has, and the composition may really crystallise or unmix.", "cell": "Number 6 of 6. One cell's values scatter about the glass's.", "atoms_in_the_cell": {"Ni": 82, "P": 18}, "structure": {"method": "A learned potential's quench, relaxed in r²SCAN by VASP.", "cubic_cell_side_angstrom": 10.237, "positions_angstrom": {"Ni": [[1.63, 2.65, 0.85], [2.75, 7.15, 8.58], [8.26, 7.53, 1.46], [7.13, 9.6, 9.95], [8.86, 0.97, 0.13], [9.46, 8.84, 10.2], [5.36, 9.55, 1.36], [4.83, 4.14, 3.9], [4.25, 0.35, 6.75], [5.1, 6.71, 7.75], [4.54, 5.91, 2.08], [8.93, 7.84, 3.86], [5.46, 5.57, 10.07], [3.13, 8.27, 1.53], [9.09, 3.01, 4.51], [8.94, 9.82, 2.08], [0.39, 5.33, 7.74], [4.34, 4.99, 6.17], [1.25, 7.55, 0.13], [9.46, 6.56, 9.61], [4.71, 7.89, 9.93], [4.26, 8.04, 5.7], [4.0, 10.16, 3.22], [5.84, 1.79, 8.17], [6.8, 6.01, 3.0], [9.41, 1.06, 6.21], [1.21, 5.08, 10.16], [7.13, 7.24, 9.5], [0.5, 8.22, 2.25], [6.73, 7.47, 5.1], [5.99, 1.46, 0.46], [6.12, 3.88, 1.69], [0.2, 9.89, 4.27], [0.82, 3.94, 3.03], [0.54, 7.73, 8.0], [2.48, 0.44, 5.01], [8.09, 0.7, 4.03], [2.19, 1.74, 2.99], [0.74, 5.22, 5.3], [5.73, 9.73, 4.84], [7.95, 0.74, 8.18], [10.06, 1.59, 2.67], [0.68, 7.67, 5.38], [5.85, 4.26, 7.94], [2.43, 9.45, 9.26], [3.55, 4.84, 8.59], [8.94, 6.75, 6.25], [9.57, 3.35, 1.06], [6.78, 1.1, 6.05], [8.54, 8.59, 8.04], [3.56, 4.1, 0.68], [0.15, 10.19, 8.48], [6.83, 5.0, 5.61], [2.5, 3.2, 4.95], [1.87, 1.27, 7.21], [4.58, 1.75, 4.76], [2.92, 5.7, 4.19], [3.72, 2.13, 9.41], [4.81, 10.18, 9.25], [6.22, 9.22, 7.37], [0.44, 3.12, 6.46], [7.98, 5.27, 8.07], [2.09, 5.88, 1.98], [4.9, 7.94, 3.29], [7.02, 8.93, 3.02], [2.51, 8.21, 4.0], [7.61, 3.02, 9.55], [2.45, 6.55, 6.44], [8.11, 9.27, 5.69], [7.85, 5.19, 0.58], [6.73, 2.77, 4.01], [4.47, 2.24, 2.25], [9.88, 5.79, 1.79], [1.68, 3.33, 8.64], [3.79, 2.74, 7.03], [3.26, 0.53, 0.93], [7.76, 1.96, 1.97], [0.81, 0.14, 0.87], [9.77, 2.29, 8.59], [8.9, 5.46, 4.07], [7.88, 2.99, 6.97], [2.18, 9.05, 6.73]], "P": [[6.11, 7.4, 1.35], [6.07, 0.83, 2.95], [3.25, 6.27, 0.2], [1.64, 1.27, 9.41], [1.92, 9.82, 2.65], [2.27, 4.41, 6.81], [5.44, 3.39, 9.86], [9.04, 4.59, 6.13], [0.73, 1.8, 4.73], [7.1, 7.18, 7.25], [8.14, 4.09, 2.58], [5.06, 6.21, 4.54], [10.12, 9.27, 6.53], [2.99, 3.87, 2.77], [0.7, 6.49, 3.56], [9.5, 4.34, 9.39], [5.75, 3.08, 6.05], [4.07, 8.71, 7.84]]}}, "density": {"method": "The volume that VASP's r²SCAN gave after the learned potential's quench.", "known_error": "Against 31 measured amorphous metals it was 3% high on average, and its root-mean-square error in a change was 9%.", "g_per_cm3": 8.31}}